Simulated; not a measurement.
{"formula": "Sc5ZnSn3", "space_group": "P6_3/mcm", "property": "Mössbauer parameters", "of": {"nucleus": "119Sn"}, "method": {"name": "r²SCAN", "program": "dft", "known_error": "In our tests its isomer shifts missed 27 measured ones by 0.12 mm/s on average, and its splittings were typically a quarter off, and too large for tin(II)."}, "notes": ["The parameters are for atoms at rest. Velocities are for the γ ray of 23.87 keV. The splitting has the sign of eQVzz, for the excited level's tabulated quadrupole moment Q of −132 mb (Stone, IAEA, INDC(NDS)-0833, 2021).", "The isomer shift is against CaSnO₃ or SnO₂, from the density at the nucleus by a straight line that is fitted to the measured shifts of 27 sites. How well it ranks similar crystals hasn't been tested.", "Spin–orbit coupling is left out, which can move the gradients at and beside Sn. In our tests it moved some heavy elements' by next to nothing, and Bi's in Bi₂Se₃ by over half."], "values": {"sites": {"Sn": {"isomer_shift_mm_per_s": 1.78, "quadrupole_splitting_mm_per_s": -0.82, "Vzz_1e21_V_per_m2": 9.53, "asymmetry": 0.47, "Vzz_axis": "along c"}}}, "structure": {"cell": {"a": 8.604, "c": 6.141}, "sites": [["Sc", "4d", "1/3", "2/3", 0], ["Sc", "6g", 0.2675, 0, 0.25], ["Zn", "2b", 0, 0, 0], ["Sn", "6g", 0.6174, 0, 0.25]], "relaxed_in": "r²SCAN", "starting_structure": "a guess, made by putting other elements into another crystal's structure, and relaxing or resizing it with learned potentials"}, "ground_state": {"method": "r²SCAN", "program": "dft", "energy_above_hull_meV_per_atom": 1, "magnetic_order": "none"}, "notes_on_the_results": {"notes": ["By Löwdin's projections, Sn's valence shell holds 1.44 s and 3.47 p electrons, of which the p orbital along the axis of Vzz holds 1.09 electrons, and the two across it 1.19 each on average. These counts move charge from anions to cations, so they compare only between sites with like neighbours, and to about 0.03 electron. In our tests an imbalance of under 0.2 electron followed the gradient poorly. In a few test crystals an s electron was worth about +3.6 mm/s of shift, and a p electron −0.4."]}, "run_times": {"this_property": ["r²SCAN single point with electric field gradients, 2 runs (18 atoms): 13 s (288 k-points) and 21 s (704 k-points) on 16 vCPUs.", "r²SCAN single point (18 atoms, 288 k-points): 21 s on 16 vCPUs (AMD EPYC).", "Together these used 15 vCPU-minutes."]}}